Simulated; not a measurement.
{"formula": "Ba2TiO4", "space_group": "P2_1/c", "property": "relaxed structure and ground state", "method": {"name": "BEEF-vdW", "program": "VASP 6.6.1", "in_general": "The crystal is relaxed with density functional theory in VASP, a plane-wave PAW code, using BEEF-vdW, a nonlocal van der Waals functional that was trained on molecules, solids and surfaces, with spin. DFT starts from a learned potential's guess (PET-MAD or PET-OMat) where that lies near the starting structure, and from the starting structure too where the guess goes far. A few collinear magnetic orders are tried wherever a moment survives, and the relaxation keeps the starting symmetry unless such an order lowers it. All this is at 0 K, for perfectly ordered crystals, without zero-point energy, spin–orbit coupling or a Hubbard U. VASP gives the energies, forces and stresses, and our own optimiser moves the atoms and the cell, with the stress corrected for the finite cutoff."}, "structure": {"cell": {"a": 6.237, "b": 7.766, "c": 12.033, "beta": 117.55}, "sites": [["Ba", "4e", 0.0244, -0.0032, 0.3], ["Ba", "4e", 0.3063, 0.1614, 0.0736], ["Ti", "4e", 0.3443, 0.7193, 0.0833], ["O", "4e", 0.1431, 0.6769, 0.637], ["O", "4e", 0.2651, 0.6807, 0.4301], ["O", "4e", 0.2775, 0.0081, 0.5629], ["O", "4e", 0.334, 0.2445, 0.8085]], "relaxed_in": "BEEF-vdW", "starting_structure": "a measured one from the Crystallography Open Database", "before_relaxation": {"space_group": "P2_1/c", "cell": {"a": 6.096, "b": 7.681, "c": 11.902, "beta": 117.77}, "sites": [["Ba", "4e", 0.0285, 0.0002, 0.3006], ["Ba", "4e", 0.31, 0.1588, 0.0754], ["Ti", "4e", 0.3413, 0.7202, 0.0824], ["O", "4e", 0.1445, 0.6757, 0.6396], ["O", "4e", 0.2505, 0.6801, 0.4267], ["O", "4e", 0.2872, 0.0066, 0.569], ["O", "4e", 0.3333, 0.2366, 0.8143]]}}, "values": {"volume_Å3_per_atom": 18.45, "density_g_per_cm3": 4.97, "formation_energy_eV_per_atom": -3.107, "band_gap_eV": 4.37, "least_direct_gap_eV": 4.45, "magnetic_order": "none"}, "measured": ["Measured at an unlisted temperature: a = 6.096 Å, b = 7.681 Å, c = 11.902 Å and β = 117.77° (Wu and Brown, Acta Crystallographica B 29, 2009, 1973; COD 2107242). The relaxed volume is 4.8% larger. In the measured cell, the relaxed fractional coordinates put every atom within 0.10 Å of its measured place."], "notes_on_the_results": {"notes": ["Relaxed Ba₂TiO₄: space group P2_1/c, 28 atoms in the primitive cell, 18.45 Å³ per atom, 4.97 g/cm³", "Neighbours: Ba1 has 8 O at 2.74 to 3.02 Å. Ba2 has 7 O at 2.57 to 3.34 Å [1 more O at 3.55 Å]. Ti has 4 O (1 at 1.81 and 3 at 1.84 Å) [TiO₄ tetrahedron, angles 105 to 112°]. O1 and O2 have 1 Ti at 1.84 Å and 4 Ba at 2.70 to 3.11 Å. O3 has 1 Ti at 1.81 Å and 3 Ba (1 at 2.57, 1 at 2.81 and 1 at 3.02 Å). O4 has 1 Ti at 1.84 Å and 4 Ba (3 at 2.74 to 2.85 and 1 at 3.34 Å). The shortest Ba–Ti distance is 3.44 Å and Ba–Ba 3.95 Å.", "Formation energy: −3.107 eV per atom, from bcc Ba (space group Im-3m), hcp Ti (space group P6_3/mmc) and O₂ molecules.", "Magnetism: no moments survive from a start with parallel spins.", "Band gap (BEEF-vdW): 4.37 eV, indirect, from the zone-boundary point k = (0.5, 0, 0) to Γ. The least direct gap is 4.45 eV, at Γ. Here k is in the reciprocal axes of the conventional cell."]}, "run_times": {"this_calculation": ["VASP, BEEF-vdW single point, 2 runs (28 atoms): 2.5 min (12 k-points, spin-polarised, light settings) and 5.1 min (40 k-points) on 32 vCPUs (AMD EPYC).", "The learned potential PET-OMat, finite-difference Hessian to precondition DFT's relaxation (28 atoms): 11 s on 4 vCPUs (AMD EPYC).", "VASP, BEEF-vdW relaxation (28 atoms, 12 k-points, 3 steps): 5.6 min on 32 vCPUs (AMD EPYC).", "VASP, BEEF-vdW single point with band energies (28 atoms, 24 k-points, bands at 76 k-points): 13 min on 32 vCPUs (AMD EPYC).", "Together these used 14 vCPU-hours."]}}